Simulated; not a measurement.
{"formula": "Cs2MnVSe4", "space_group": "Fddd", "property": "refractive index and optical absorption", "method": {"name": "r²SCAN+rVV10 by independent particles, moved to HSE06's gap, without excitons, local fields, phonons or spin–orbit coupling", "program": "dft", "known_error": "We have no test on magnets, and in our tests on 54 other crystals with direct gaps over 1.2 eV, it missed the refractive index measured below the gap by 3% on average."}, "notes": ["HSE06 can open a false gap in a magnetic chalcogenide, pnictide or intermetallic compound of V, Cr, Fe, Co or Ni that is really a metal, or make a real gap far too wide: in one of our tests three times the measured one.", "The onsets share the error of HSE06's gap. In our tests on 44 magnetic insulators of 3d metals, HSE06 missed the measured gap, mostly an edge of absorption, by 0.7 eV on average, and was usually too wide.", "The remaining notes are on the crystal's structure and ground state.", "Without a U, the gap in r²SCAN+rVV10 of a compound with moments on an open d shell can be several times too narrow.", "r²SCAN+rVV10 can choose the wrong magnetic order, or give one to a crystal that really has none."], "caution": "Some of these results are doubtful; see the notes after them.", "values": {"refractive_index_at_long_wavelengths": 2.18, "electronic_permittivity": 4.77, "refractive_index_at_589_nm": 2.62, "refractive_index_at_589_nm_by_polarisation": {"along a": 3.3, "along b": 2.22, "along c": 2.19}, "birefringence_at_long_wavelengths": 0.316, "birefringence_at_589_nm": 1.102, "abbe_number": null, "onset_of_direct_absorption_at_1_per_μm_eV": 2.18, "onset_above_band_gap_eV": 0.3, "onset_of_direct_absorption_at_10_per_μm_eV": 2.18, "direct_absorption_at_589_nm_per_μm": 0, "efficiency_of_an_ideal_solar_cell_0.5_μm_thick_by_direct_absorption_percent": 13.4}, "structure": {"origin_choice": 2, "cell": {"a": 5.884, "b": 14.326, "c": 25.103}, "sites": [["Cs", "16g", -0.375, 0.125, 0.3035], ["Mn", "8a", 0.125, 0.125, 0.125], ["V", "8b", 0.125, 0.125, 0.625], ["Se", "32h", 0.1034, 0.2799, 0.9286]], "relaxed_in": "r²SCAN+rVV10", "starting_structure": "a guess, made by putting other elements into another crystal's structure, and relaxing or resizing it with learned potentials"}, "ground_state": {"method": "r²SCAN+rVV10", "program": "dft", "energy_above_hull_meV_per_atom": 21, "magnetic_order": "antiferromagnetic"}, "notes_on_the_results": {"notes": ["Every transition is moved up by 1.37 eV, which makes the least direct gap 2.18 eV, as in HSE06. The band gap in HSE06 is 1.88 eV, and without phonons nothing is absorbed between the two.", "The transition across r²SCAN+rVV10's least direct gap is weak: its Kane energy 2|p|²/m is 0.09 eV, as a mean over polarisations (0.25 along a, 0.00 along b and 0.00 along c). Several states lie at each end, and the Kane energy is summed over those at one end. The first transition at that point whose mean Kane energy is 1 eV or more lies 2.27 eV higher. But absorption is strong just above that gap, so the transition across the least direct gap doesn't describe the edge.", "Some polarisation reaches 1 per μm at 2.18 eV, and at 2.80 eV all of them do, a spread of 0.62 eV. By axis, it is first reached at 2.18 eV along a, 2.70 eV along b and 2.21 eV along c. In between, the strongest absorption falls back to 0.02 per μm, at 2.63 eV.", "Up to 9 eV, the mean ε₂, smoothed by 0.1 eV, has 8 peaks, of which the lowest in energy and the most prominent are 2.0 at 2.3 eV, 4.2 at 4.0 eV, 4.8 at 5.3 eV and 4.9 at 5.9 eV.", "The mean index doesn't rise from 656 nm to 486, where it is 2.39 and 2.21, so it has no Abbe number.", "Sunlight (AM1.5G) offers 17.5 mA/cm² above the band gap of 1.88 eV, of which a film 500 nm thick on a mirror, with no reflection at its front, absorbs 9.3 by direct transitions. With only the radiative loss of a perfect absorber with that gap, a film's efficiency would be 13.4%. With so indirect a gap a real film also absorbs with a phonon's help, as silicon does, and could be far more efficient. That is as uncertain as the absorption near the edge.", "The shift exceeds the gap that it corrects, so the strength of the absorption near the edge is uncertain. Where that absorption is strong, the index is uncertain too, even at long wavelengths. In a magnet one shift for all transitions is crude, and those within an ion's own shell, which colour many such crystals, are missing.", "The order of its spins splits polarisations that the given structure makes alike, so the spread of the onsets is unsure, and the birefringence may owe something to that order.", "The remaining notes are on the crystal's structure and ground state.", "The crystal's relaxation moved far from the starting structure."]}, "run_times": {"this_property": ["HSE06 single point with band energies (32 atoms, 6 k-points, bands at 7 k-points, spin-polarised): 2.3 min on 32 vCPUs (Intel Xeon).", "r²SCAN+rVV10 single point with independent-particle optics (32 atoms, 48 k-points, 441 bands, k·p interpolation between the k-points, spin-polarised): 8.3 min on 16 vCPUs (Intel Xeon).", "r²SCAN+rVV10 single point with independent-particle optics (32 atoms, 48 k-points, 1 k-point for the optics, 92 empty bands, spin-polarised): 4.0 min on 16 vCPUs (Intel Xeon).", "Together these used 4.5 vCPU-hours."]}}